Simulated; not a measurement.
{"material": "amorphous Ge₄₅Se₅₅", "family": "infrared chalcogenide glasses", "design": {"base": "Se", "second": "Ge", "second_percent": 45, "third": null, "third_percent": 0, "fourth": null, "fourth_percent": 0}, "nominal_atomic_percent": {"Ge": 45.0, "Se": 55.0}, "method": "One cell of this glass, which learned potentials quenched from the melt and DFT then relaxed. One cell's values scatter about the glass's. The melts were cooled under a load, which was chosen to bring six trial glasses near their measured densities. So fast a quench leaves more disorder than a real glass has, and the composition may really crystallise or unmix. VASP then calculated the cells in r²SCAN+rVV10 at one k-point, without spin. A cell counts as relaxed if no force is over 0.15 eV/Å. A learned potential proposes how the ions follow a strain or a field, and directions in which it slides are pinned. That can leave one cell's modulus a fifth too high. The moduli are Voigt's averages, an upper bound. Neighbours are counted within 0.4 Å of the sum of their covalent radii but not across four-membered rings, and their means are over the atoms. The mean bond length averages each kind of bond's median. The formation energy is from the elements' crystals and molecules, whose runs had their own cutoff and k-meshes, with no correction. The electrons' responses are plain r²SCAN's. The spectrum is of independent electrons on a finer mesh, with the empty bands raised by HSE06's shift. Tauc's line is fitted where α is 100,000 to 400,000 per cm. The index is at 1550 nm, from that spectrum alone. The index leaves out the defects' absorption, below the Tauc gap or under 0.25 eV in r²SCAN. A nearly gapless cell's index can be a fifth from the others'.", "check_against_measurements": {"summary": "Against measurements on chalcogenide films and glasses, this method's mean error, and its root-mean-square error in a change, were: density 3% low and 4% (32 cases, and 1 with no value); Young's modulus 14% low and 20% (32 cases); index 7% high and 11% (18 cases); dielectric constant κ 4% high and 24% (8 cases, and 2 with no value); Tauc gap 22% low and 29% (27 cases). Over amorphous materials of all sorts, they were 1% high and 2% for 50 bond lengths, and 1% high and 13% for 53 coordination numbers. Between like materials the Tauc gap did no better than predicting no change. There were too few cases to judge dielectric constant κ. No formation energy or thermal conductivity was compared.", "properties": {"density": {"bar": "met", "least_change_taken_as_resolved": "10%"}, "Young's modulus": {"bar": "missed, with an error in a change of 20%, against a bar of 13% and 44% for predicting no change", "least_change_taken_as_resolved": "22%"}, "refractive index": {"bar": "missed, with an error in a change of 11%, against a bar of 3.5% and 22% for predicting no change", "least_change_taken_as_resolved": "13%"}, "mean bond length": {"bar": "missed, with an error in a change of 2.7% among films, against a bar of 2% and 22% for predicting no change", "least_change_taken_as_resolved": "4%"}, "mean coordination number": {"bar": "missed, with an error in a change of 13% (15% among films), against a bar of 10% and 69% for predicting no change", "least_change_taken_as_resolved": "17%"}}, "failed": {"Tauc gap, between like materials": "an error in a change of 29%, against a bar of 9% and 24% for predicting no change"}}, "atoms_in_the_cell": {"Ge": 45, "Se": 55}, "density_g_per_cm3": 4.71, "youngs_modulus_gpa": 25.975, "mean_coordination": 2.88, "mean_bond_length_angstrom": 2.472, "formation_energy_ev_per_atom": -0.143, "bulk_modulus_gpa": 20.079, "shear_modulus_gpa": 10.112, "failures": [], "structure_from_the_learned_potential": {"cubic_cell_side_angstrom": 13.852, "positions_angstrom": {"Ge": [[7.486, 13.79, 4.123], [1.18, 10.766, 8.966], [11.371, 4.725, 7.768], [4.84, 8.589, 8.863], [10.557, 5.106, 4.596], [9.987, 3.219, 0.58], [5.548, 9.673, 5.178], [0.108, 12.012, 12.168], [3.314, 0.947, 11.898], [4.857, 2.992, 8.39], [13.111, 11.959, 4.572], [9.836, 9.538, 10.633], [12.458, 1.254, 7.288], [4.153, 2.199, 0.181], [3.07, 6.098, 4.437], [10.281, 7.568, 13.54], [11.948, 10.708, 6.431], [6.585, 12.222, 2.311], [5.197, 8.37, 2.117], [10.726, 0.063, 11.033], [7.428, 6.468, 3.928], [9.72, 6.166, 10.696], [4.381, 3.836, 5.753], [7.247, 11.462, 10.16], [12.474, 12.154, 2.103], [0.984, 0.221, 10.955], [12.647, 9.251, 0.539], [12.45, 3.266, 12.502], [1.124, 5.102, 6.656], [7.031, 2.37, 3.486], [5.241, 1.263, 10.228], [6.339, 0.997, 13.594], [0.747, 5.341, 0.369], [6.874, 12.932, 7.501], [10.339, 13.722, 6.986], [10.794, 9.066, 3.309], [3.533, 13.805, 1.116], [12.706, 3.883, 3.406], [0.713, 2.542, 2.29], [6.904, 7.877, 11.795], [3.425, 7.396, 12.848], [2.005, 13.824, 5.164], [4.146, 5.202, 10.532], [1.717, 8.732, 6.171], [11.894, 0.568, 1.125]], "Se": [[8.404, 0.797, 8.028], [5.479, 9.888, 10.852], [9.626, 12.997, 4.727], [7.031, 9.855, 2.947], [6.112, 4.9, 9.327], [10.947, 2.082, 2.732], [1.031, 9.996, 11.196], [13.818, 1.613, 0.077], [12.436, 5.218, 1.308], [10.911, 2.996, 6.247], [3.338, 12.571, 12.913], [13.086, 8.712, 2.946], [6.622, 7.55, 5.841], [2.989, 6.556, 7.095], [12.794, 1.545, 10.617], [1.509, 11.355, 4.738], [0.597, 4.633, 11.995], [7.308, 1.543, 11.48], [7.449, 10.669, 7.739], [4.685, 2.439, 3.708], [5.642, 13.383, 5.574], [10.163, 4.08, 9.727], [7.979, 4.282, 4.812], [13.59, 4.958, 8.568], [8.614, 9.382, 12.89], [9.49, 7.117, 2.669], [1.491, 7.607, 0.405], [8.308, 7.677, 9.527], [2.765, 3.569, 9.59], [7.256, 12.6, 0.094], [13.457, 9.243, 7.756], [0.973, 13.117, 8.683], [0.464, 11.294, 0.687], [2.355, 4.189, 1.717], [0.498, 6.323, 4.722], [4.463, 5.256, 12.912], [1.564, 0.288, 2.627], [11.546, 7.623, 11.2], [10.911, 11.744, 8.268], [3.468, 8.608, 3.776], [11.599, 11.82, 12.037], [4.254, 12.103, 2.634], [5.992, 6.143, 2.061], [10.583, 6.582, 6.598], [8.794, 5.672, 12.798], [2.02, 3.032, 5.899], [4.75, 9.183, 13.791], [13.311, 0.481, 5.052], [10.524, 10.756, 1.539], [10.096, 0.812, 13.443], [3.236, 10.235, 7.789], [10.07, 9.536, 5.488], [3.013, 7.386, 10.389], [7.466, 2.834, 1.153], [5.241, 12.897, 9.257]]}}, "structure_relaxed_by_dft": {"cubic_cell_side_angstrom": 13.897, "positions_angstrom": {"Ge": [[7.428, 0.063, 4.198], [1.438, 10.722, 9.266], [11.273, 4.736, 7.4], [4.928, 8.481, 9.014], [10.253, 5.269, 4.088], [10.126, 3.087, 0.431], [5.387, 9.765, 5.401], [0.368, 12.122, 12.351], [3.347, 1.127, 12.043], [4.926, 3.014, 8.409], [12.904, 11.878, 4.655], [9.883, 9.549, 10.56], [12.33, 1.229, 7.292], [4.181, 2.384, 0.331], [3.185, 6.342, 4.568], [10.458, 7.502, 13.56], [11.895, 10.073, 6.197], [6.528, 12.238, 2.546], [5.094, 8.473, 2.216], [11.018, 0.014, 10.979], [7.281, 6.852, 4.172], [9.889, 6.217, 10.532], [4.33, 3.951, 5.647], [7.378, 11.489, 10.132], [12.553, 12.143, 2.139], [1.141, 0.248, 11.067], [12.801, 9.31, 0.443], [12.552, 3.28, 12.545], [1.056, 5.123, 6.568], [7.078, 2.488, 3.43], [5.264, 1.309, 10.352], [6.36, 0.969, 13.837], [0.787, 5.317, 0.365], [6.837, 13.011, 7.575], [10.361, 13.559, 7.025], [10.714, 9.059, 3.02], [3.573, 0.073, 1.263], [12.648, 3.999, 3.449], [0.628, 2.531, 2.382], [7.04, 7.811, 11.796], [3.497, 7.388, 13.018], [1.84, 13.78, 5.28], [4.133, 5.206, 10.63], [1.618, 8.856, 6.468], [11.957, 0.469, 1.108]], "Se": [[8.551, 0.536, 8.354], [5.695, 9.885, 10.959], [9.559, 13.152, 4.742], [7.017, 9.805, 3.104], [6.1, 4.993, 9.396], [10.95, 2.034, 2.638], [1.475, 10.153, 11.558], [13.862, 1.622, 0.112], [12.501, 5.254, 1.248], [10.9, 2.857, 6.067], [3.533, 12.799, 13.054], [13.062, 8.809, 2.918], [5.937, 7.525, 6.157], [2.87, 6.582, 7.164], [13.037, 1.587, 10.636], [1.326, 11.386, 4.817], [0.641, 4.676, 12.024], [7.293, 1.431, 11.656], [7.378, 10.723, 7.642], [4.699, 2.48, 3.65], [5.642, 0.031, 5.804], [10.104, 4.16, 9.414], [7.862, 4.354, 4.796], [13.439, 4.946, 8.365], [8.732, 9.291, 12.91], [9.534, 7.153, 2.186], [1.599, 7.549, 0.551], [8.344, 7.722, 9.487], [2.777, 3.603, 9.58], [7.372, 12.657, 0.391], [13.829, 9.19, 8.321], [1.102, 13.056, 8.878], [0.578, 11.371, 0.794], [2.349, 4.099, 1.714], [0.51, 6.264, 4.584], [4.558, 5.25, 13.011], [1.514, 0.287, 2.702], [11.678, 7.727, 10.808], [11.087, 11.495, 8.014], [3.304, 8.813, 3.796], [11.965, 11.805, 11.856], [4.183, 12.204, 2.791], [5.731, 6.227, 2.29], [10.476, 6.603, 6.185], [9.095, 5.597, 12.677], [2.02, 3.035, 5.93], [4.748, 9.242, 13.889], [13.235, 0.424, 5.075], [10.655, 10.805, 1.276], [10.211, 0.646, 13.368], [3.401, 10.227, 7.901], [9.701, 9.651, 5.016], [3.016, 7.396, 10.605], [7.558, 2.917, 1.103], [5.255, 12.939, 9.392]]}}, "run_times": ["melt and quench on a learned NEP in LAMMPS, and an anneal on PET-MAD-S 1.6, 6 runs (100 atoms): 1,079 to 1,331 s each on 4 vCPUs (AMD EPYC).", "r²SCAN+rVV10 relaxation in VASP, 6 runs (100 atoms): 503 to 669 s each on 16 vCPUs (AMD EPYC, Intel Xeon).", "r²SCAN response to a field in VASP, 4 runs (100 atoms): 1,358 to 2,165 s each on 16 vCPUs (AMD EPYC, Intel Xeon).", "r²SCAN+rVV10 force constants in VASP, 4 runs (100 atoms): 426 to 824 s each on 16 vCPUs (AMD EPYC, Intel Xeon).", "r²SCAN+rVV10 elastic constants in VASP, 6 runs (100 atoms): 595 to 1,109 s each on 16 vCPUs (AMD EPYC).", "HSE06 levels in VASP, 4 runs (100 atoms): 145 to 193 s each on 16 vCPUs (AMD EPYC).", "r²SCAN optical spectrum in VASP, 4 runs (100 atoms): 332 to 570 s each on 16 vCPUs (AMD EPYC)."]}